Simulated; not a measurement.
{"formula": "Ra2GdNpO6", "space_group": "Fm-3m", "property": "refractive index and optical absorption", "method": {"name": "r²SCAN by independent particles, moved to HSE06's gap, without excitons, local fields, phonons or spin–orbit coupling", "program": "dft", "known_error": "We have no test on magnets, and in our tests on 54 other crystals with direct gaps over 1.2 eV, it missed the refractive index measured below the gap by 3% on average."}, "notes": ["Spin–orbit coupling, which is left out, splits a partly filled f shell, and may change the gap and this spectrum markedly.", "The onsets share the error of HSE06's gap. We have no test on such magnets, and in our tests on four magnetic dioxides of actinides HSE06 missed the measured gap by 0.3 eV on average.", "The remaining notes are on the crystal's structure and ground state.", "Nearly all the compounds of Ra from which the hull is built are copies of like elements' compounds, so a missing competing phase is likelier than usual.", "A partly filled 5f shell has several states in r²SCAN, and a calculation can end in one that is up to 0.1 eV per atom above the lowest, with another gap and another ranking of the magnetic orders.", "The ground state's moments on neptunium are the spins alone, without the orbital moments that spin–orbit coupling brings. The real moments on neptunium, and their order, may be quite different, or they may vanish.", "r²SCAN puts the filled 5f levels of neptunium too high and the empty ones too low, so the real gap may be much wider than r²SCAN's, as it was by 1.5 to 2 eV in our tests of three dioxides.", "r²SCAN can choose the wrong magnetic order, or give one to a crystal that really has none."], "caution": "Some of these results are doubtful; see the notes after them.", "structure": {"cell": {"a": 8.847}, "sites": [["Ra", "8c", 0.25, 0.25, 0.25], ["Gd", "4a", 0, 0, 0], ["Np", "4b", 0.5, 0.5, 0.5], ["O", "24e", 0.2578, 0, 0]], "relaxed_in": "r²SCAN", "starting_structure": "a guess, made by putting other elements into another crystal's structure, with its cell estimated from like compounds, by learned potentials and a fit to DFT's volumes"}, "values": {"refractive_index_at_long_wavelengths": 2.0, "electronic_permittivity": 3.98, "refractive_index_at_589_nm": 2.03, "abbe_number": 36, "onset_of_direct_absorption_at_1_per_μm_eV": 3.52, "onset_above_band_gap_eV": 0.45, "onset_of_direct_absorption_at_10_per_μm_eV": 5.25, "direct_absorption_at_589_nm_per_μm": 0, "efficiency_of_an_ideal_solar_cell_0.5_μm_thick_by_direct_absorption_percent": 1.1}, "ground_state": {"method": "r²SCAN", "program": "dft", "energy_above_hull_meV_per_atom": 0, "magnetic_order": "antiferromagnetic"}, "notes_on_the_results": {"notes": ["Every transition is moved up by 2.00 eV, which makes the least direct gap 3.07 eV, as in HSE06. That is also its band gap.", "The transition across r²SCAN's least direct gap is forbidden or nearly so: its Kane energy 2|p|²/m is under 0.01 eV. The first transition at that point whose mean Kane energy is 1 eV or more lies 2.76 eV higher.", "Direct absorption that is under 1 per μm, but can still matter in a thick piece, begins at the least direct gap of 3.07 eV.", "Some polarisation reaches 1 per μm at 3.31 eV, and each has done so by 3.72 eV. But they don't all reach it at once until 4.68 eV.", "Up to 10 eV, the mean ε₂, smoothed by 0.1 eV, has peaks of 0.23 at 3.6 eV, 2.6 at 5.8 eV and 6.7 at 9.7 eV.", "Sunlight (AM1.5G) offers 1.5 mA/cm² above the band gap of 3.07 eV, of which a film 500 nm thick on a mirror, with no reflection at its front, absorbs 0.5. With only the radiative loss of a perfect absorber with that gap, a film's efficiency would be 1.1%. That is as uncertain as the absorption near the edge.", "The shift exceeds the gap that it corrects, so the strength of the absorption near the edge is uncertain. Where that absorption is strong, the index is uncertain too, even at long wavelengths. In a magnet one shift for all transitions is crude, and those within an ion's own shell, which colour many such crystals, are missing. Its magnetic order, with its orbitals, has less symmetry than the given structure, and so adds to any difference between polarisations. Domains, or warmth, would average that part out. With Np, spin–orbit coupling could lower the edge by anything from almost nothing to about 1.2 eV, and no value from this spectrum is corrected for that. If p, d or f levels of Np form a band edge, spin–orbit coupling mixes them, which can brighten a weak or forbidden transition, though not one that parity forbids, and can shrink the spread between polarisations. r²SCAN misplaces the f levels of Gd and Np, so the transitions from or to them are unreliable.", "The order of its spins splits polarisations that the given structure makes alike, so the spread of the onsets is unsure, and the birefringence may owe something to that order.", "The remaining notes are on the crystal's structure and ground state.", "In its magnetic order, a distortion strains the crystal by up to 0.3% and shifts atoms by up to 0.01 Å, which is averaged out in the structure that is given."]}, "run_times": {"this_property": ["HSE06 single point with band energies, 2 runs (20 atoms, 16 k-points, bands at 3 k-points, spin-polarised): 7.1 to 9.1 min each on 32 vCPUs (AMD EPYC).", "PBEsol+U single point, 2 runs (20 atoms, 16 k-points, spin-polarised): 21 to 51 s each on 4 vCPUs (Intel Xeon).", "PBEsol+U search for the lowest filling of the orbitals (20 atoms, 16 k-points, spin-polarised, light settings): 6.0 min on 4 vCPUs (Intel Xeon).", "r²SCAN single point with independent-particle optics, 2 runs (20 atoms, 32 k-points, spin-polarised): 58 s (1 k-point for the optics, 96 empty bands) and 67 min (138 empty bands, k·p interpolation between the k-points) on 4 vCPUs.", "Together these used 14 vCPU-hours."]}}